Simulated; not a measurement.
{"formula": "CrGeSbO6", "space_group": "P4_2nm", "property": "refractive index and optical absorption", "method": {"name": "r²SCAN+U by independent particles, moved to HSE06's gap, without excitons, local fields, phonons or spin–orbit coupling", "program": "dft", "known_error": "We have no test on magnets, and in our tests on 54 other crystals with direct gaps over 1.2 eV, it missed the refractive index measured below the gap by 3% on average."}, "notes": ["In a magnet one shift for all transitions is crude, and those within an ion's own shell, which colour many such crystals, are missing. If p, d or f levels of Sb form a band edge, spin–orbit coupling mixes them, which can brighten a weak or forbidden transition, though not one that parity forbids, and can shrink the spread between polarisations.", "The onsets share the error of HSE06's gap. In our tests on 44 magnetic insulators of 3d metals, HSE06 missed the measured gap, mostly an edge of absorption, by 0.7 eV on average, and was usually too wide.", "The remaining notes are on the crystal's structure and ground state.", "In our tests on oxides, the gap in r²SCAN with a U missed measured ones by 0.5 eV on average, and was about as often too wide as too narrow.", "r²SCAN+U can choose the wrong magnetic order, or give one to a crystal that really has none."], "structure": {"cell": {"a": 4.536, "c": 8.993}, "sites": [["Cr", "2a", 0, 0, 0], ["Ge", "2a", 0, 0, 0.3327], ["Sb", "2a", 0, 0, 0.6668], ["O", "4c", 0.19, 0.19, 0.1725], ["O", "4c", 0.1914, 0.1914, 0.494], ["O", "4c", 0.2018, 0.2018, 0.8328]], "relaxed_in": "r²SCAN+U (U = 1 eV on Cr)", "starting_structure": "a calculated one from the Materials Project"}, "values": {"refractive_index_at_long_wavelengths": 2.01, "electronic_permittivity": 4.05, "refractive_index_at_589_nm": 2.05, "refractive_index_at_589_nm_by_polarisation": {"across c": 2.01, "along c": 2.13}, "birefringence_at_long_wavelengths": 0.117, "birefringence_at_589_nm": 0.122, "abbe_number": 37, "onset_of_direct_absorption_at_1_per_μm_eV": 4.64, "onset_above_band_gap_eV": 0.88, "onset_of_direct_absorption_at_10_per_μm_eV": 5.45, "direct_absorption_at_589_nm_per_μm": 0, "efficiency_of_an_ideal_solar_cell_0.5_μm_thick_by_direct_absorption_percent": 0.0}, "ground_state": {"method": "r²SCAN+U", "program": "dft", "energy_above_hull_meV_per_atom": 0, "magnetic_order": "antiferromagnetic"}, "notes_on_the_results": {"notes": ["Every transition is moved up by 1.27 eV, which makes the least direct gap 3.90 eV, as in HSE06. The band gap in HSE06 is 3.76 eV, and without phonons nothing is absorbed between the two.", "The transition across r²SCAN+U's least direct gap is forbidden or nearly so: its Kane energy 2|p|²/m is under 0.01 eV. The first transition at that point whose mean Kane energy is 1 eV or more lies 1.09 eV higher.", "Direct absorption that is under 1 per μm, but can still matter in a thick piece, begins at the least direct gap of 3.90 eV.", "Some polarisation reaches 1 per μm at 4.51 eV, and at 4.75 eV all of them do, a spread of 0.24 eV. By axis, it is first reached at 4.52 eV across c and 4.75 eV along c.", "Up to 11 eV, the mean ε₂, smoothed, has a peak of 4.7 at 7.3 eV."]}, "run_times": {"this_property": ["HSE06 single point with band energies (36 atoms, 45 k-points, bands at 8 k-points, spin-polarised): 2.8 min on 32 vCPUs (AMD EPYC).", "r²SCAN+U single point with independent-particle optics, 2 runs (36 atoms, 96 k-points, spin-polarised): 66 s (1 k-point for the optics, 72 empty bands) and 43 min (109 empty bands) on 16 vCPUs (AMD EPYC).", "Together these used 13 vCPU-hours."]}}